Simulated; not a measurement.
{"formula": "Li2CuNpSe4", "space_group": "P2/m", "property": "magnetic ground state among collinear orders", "method": {"name": "r²SCAN", "program": "dft", "known_error": "On compounds of Ce, Yb and the actinides in our tests, it told rightly whether a magnet has a net moment or is an antiferromagnet in 29 of 41, and gave moments to 30 of 43 that have no magnetic order."}, "notes": ["The moments are spins alone, and a site's is that within a sphere whose radius is about 0.4 of its atom's shortest bond.", "A label such as Se1 counts that element's sites, in the structure's order.", "The values with spin–orbit coupling rest on a further run, with no atom moved and the spins started along c. All the others leave it out. A small change in an actinide's spin doesn't show that the coupling matters little.", "The polarisation is averaged over about 0.1 eV.", "A partly filled 5f shell has several states in r²SCAN, and a calculation can end in one that is up to 0.1 eV per atom above the lowest, with another gap and another ranking of the magnetic orders.", "The moments on neptunium are the spins alone, without the orbital moment, which opposes the spin and is usually as large or larger. The real moments on neptunium, and their order, may be quite different, or they may vanish.", "r²SCAN can give a metal moments that are too large, or that the real one lacks, and can choose the wrong order."], "caution": "Some of these results are doubtful; see the notes after them.", "values": {"magnetic_order": "ferrimagnetic", "kind_of_order_is_decided_in_this_method": false, "net_moment_μB_per_formula_unit": 2.04, "magnetisation_T": 0.14, "site_moments_μB": {"Cu": -0.32, "Np": 2.99, "Se1": -0.19, "Se2": -0.12}, "spin_polarisation_at_fermi_level_percent": 61, "with_spin_orbit": {"sizes_of_spin_moments_μB": {"Cu": 0.31, "Np": 2.82, "Se": {"from": 0.11, "to": 0.17}}, "net_spin_moment_μB_per_formula_unit": 1.95}, "without_it_on_the_same_k_points": {"sizes_of_spin_moments_μB": {"Cu": 0.31, "Np": 2.99, "Se": {"from": 0.12, "to": 0.18}}, "net_spin_moment_μB_per_formula_unit": 2.08}, "list_of_orders": [{"order": "spins opposed in none of the Np–Np pairs at 4.02 Å, all at 6.48 Å and none at 6.81 Å", "energy_meV_per_magnetic_atom": -121}, {"order": "spins opposed in none of the Np–Np pairs at 4.02 Å, all at 6.48 Å and all at 6.81 Å", "energy_meV_per_magnetic_atom": -117}, {"order": "spins opposed in all of the Np–Np pairs at 4.02 Å, all at 6.48 Å and none at 6.81 Å", "energy_meV_per_magnetic_atom": -115}, {"order": "spins opposed in all of the Np–Np pairs at 4.02 Å, none at 6.48 Å and none at 6.81 Å", "energy_meV_per_magnetic_atom": -114}, {"order": "parallel spins on Np with Cu opposed", "energy_meV_per_magnetic_atom": 0}]}, "structure": {"cell": {"a": 6.483, "b": 4.019, "c": 6.805, "beta": 107.71}, "sites": [["Li", "1a", 0, 0, 0], ["Li", "1e", 0.5, 0.5, 0], ["Cu", "1f", 0, 0.5, 0.5], ["Np", "1g", 0.5, 0, 0.5], ["Se", "2m", 0.241, 0, 0.749], ["Se", "2n", 0.229, 0.5, 0.2588]], "relaxed_in": "r²SCAN", "starting_structure": "a calculated one from the Alexandria database"}, "ground_state": {"method": "r²SCAN", "program": "dft", "energy_above_hull_meV_per_atom": 94}, "notes_on_the_results": {"notes": ["Spin–orbit coupling's changes are from two runs, with it and without it. The run without it is a repeat with damped mixing, since a first one ended in another state. The run without it has the ground state's energy to within 3 meV per atom, and no repeat with it ended clearly lower, though a few starts can't rule out a lower state.", "By their coarse meshes of k-points, the list's energies can be several meV off.", "The magnetic order is undecided, since the states that were compared may fill their orbitals differently. The values are for the one that ends lowest.", "This is the lowest state found from ten collinear starts. The list's distances and energies, per Np, are from rougher runs with fewer k-points, on the structure relaxed from parallel spins. With the two compared states relaxed and with the full k-points, the best other state whose large spins aren't parallel lies 37 meV per Np higher. The list leaves out further states, from −112 up.", "The rougher runs and the final ones disagree by far more than their k-points explain, so they probably reached different fillings of the orbitals. So the differences from parallel spins in the list aren't couplings of the spins, and the order is in doubt.", "The minority spin has a gap of 1.42 eV, with the Fermi level within 0.05 eV of its lower edge. r²SCAN puts the filled 5f levels of neptunium too high and the empty ones too low, which can close a gap, and then makes its magnetic order and spin polarisation unreliable."]}}